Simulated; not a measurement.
{"formula": "Sc4Ir2Cu", "space_group": "R-3m", "property": "orbital make-up of the electronic states", "method": {"name": "r²SCAN, with Löwdin's projections of the states", "program": "our DFT code", "known_error": "In our tests on 61 crystals, our DFT code and VASP agreed within 0.05 eV on a centre and 1 point on a share nine times in ten, but another choice of orbitals often changes a share by 10 to 60% of itself, and typically moves a centre by 0.1 eV, or by 0.3 for an early metal's d and 0.7 for a metal's p."}, "notes": ["Our DFT code projects the states on free atoms' orbitals, made orthogonal by Löwdin's method, and our own script averages over energy, so counts and shares are approximate.", "A shell's centre is the mean energy of the middle 80% of its filled states, over all its element's atoms, and its marks are the means around their 10% and 90% points. Its count includes its share of the bonds, so a formally empty shell has one too.", "Energies are from the Fermi level, and states are counted down to −12 eV, or −17 for Sc 3d. A shell may have gaps between its marks, so its centre is a mean and needn't be a level. Weight in a distant band can pull a mark far out, and the centre too.", "Densities of states are of both spins, and are converged to about 5%, except beside narrow peaks and in dips. Those at the Fermi level are averaged over about 0.1 eV, so beside a steep edge they take in its tail.", "The rest of the states lies in shells that aren't named, such as most elements' outer s, or in no orbital, as between the atoms. Most metals' empty p shells aren't projected on, so their neighbours' counts and shares take in part of that weight.", "The d shell of Sc is wide enough to take in part of the neighbours' states, so its weight in the filled states and at the Fermi level can be too high.", "These states are calculated without spin–orbit coupling, which would split Ir 5d."], "values": {"filled_shells": {"Sc 3d": {"electrons_per_atom": 1.8, "centre_eV": -2.28, "lower_mark_eV": -4.2, "upper_mark_eV": -0.3}, "Ir 5d": {"electrons_per_atom": 8.2, "centre_eV": -2.95, "lower_mark_eV": -3.9, "upper_mark_eV": -2.1}, "Cu 3d": {"electrons_per_atom": 9.7, "centre_eV": -3.41, "lower_mark_eV": -4.1, "upper_mark_eV": -2.5}}, "states_at_the_fermi_level_per_eV_per_atom": 0.62, "mean_states_per_eV_per_atom_in_ranges_from_the_fermi_level": {"−1.5 to 0 eV": 0.43, "−0.3 to 0 eV": 0.6, "0 to 0.3 eV": 0.65, "0 to 1.5 eV": 0.73}, "shares_at_the_fermi_level_percent": {"Sc 3d": 60, "Ir 5d": 6, "Cu 3d": 2, "the rest": 32}, "states_at_the_fermi_level_per_eV_per_atom_of_its_element": {"Sc 3d": 0.65, "Ir 5d": 0.13, "Cu 3d": 0.095}}, "structure": {"cell": {"a": 4.538, "c": 21.947}, "sites": [["Sc", "6c", 0, 0, 0.128], ["Sc", "6c", 0, 0, 0.3787], ["Ir", "6c", 0, 0, 0.2525], ["Cu", "3a", 0, 0, 0]], "relaxed_in": "r²SCAN", "starting_structure": "a calculated one from the Alexandria database"}, "ground_state": {"method": "r²SCAN", "program": "our DFT code", "energy_above_hull_meV_per_atom": 4, "magnetic_order": "none"}, "notes_on_the_results": {"notes": ["Within 1.5 eV of the Fermi level the density of states, per eV and atom and averaged over about 0.1 eV, is highest (1.44) at the upper end of that range. Within 1.5 eV of the Fermi level it is lowest (0.18) at −0.85 eV."]}, "run_times": {"this_property": ["Our DFT code, r²SCAN single point with density of states (7 atoms, 9×9×9 k-mesh, 17×17×17 k-mesh for the density of states): 19 s on 16 vCPUs (AMD EPYC)."]}}